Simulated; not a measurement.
{"step": "H2O* → OH* + H*", "covered_by": "(Cp)*, 3 in the cell, or 1.6 a nm²", "abbreviations": {"Cp": "cyclopentadienyl, C5H5"}, "face": "Ir(211)", "about": "Part of a network of reactions for the thermal atomic layer deposition of Ir on itself. The slab was cut from the crystal at rev-vdW-DF2's lattice (a = 3.859 Å), and is 8.5 Å thick, with its lowest 50% of atoms held. It has (111) terraces three atoms wide, between (100) steps. In rev-vdW-DF2's tests of this slab with Cl, CO and an adatom, a finer k-mesh than the energies' moved an energy of adsorption by up to 0.008 eV (0.4%), a wider cell (where the site was the same) by 0.009 eV (0.5%), and more held layers by 0.02 eV (1.2%), where the percentages are of those energies' mean size.", "method": "Plane-wave PAW DFT in our DFT code. rev-vdW-DF2 made the structures and vibrations, from starts that learned potentials proposed, and r²SCAN+rVV10, optB88-vdW and RPBE are single points on those structures. optB88-vdW is close kin to rev-vdW-DF2, so their agreement shows little. RPBE has no dispersion, so it binds large fragments too weakly, to the slab and to each other. A star marks what is adsorbed. Energies are electronic, with no zero-point energy unless they say so. PET-MAD ran with D3 dispersion. The slab is Ir120, with its lowest 60 atoms held, in a cell of 1.82 nm² by 25 Å, with a dipole correction. Its k-mesh is 2×2 shifted for structures and 2×2 shifted for energies, which are extrapolated from a Gaussian smearing of 0.2 eV. Each energy had a search for lower electronic states. rev-vdW-DF2's also tested for a magnet, and the other methods have spin only where it found one. In a bond or a structure the slab's atoms are marked (s) and the layer's (l), and z is from the slab's highest atom under the layer alone. Atoms count as bonded within 1.22 times the sum of their covalent radii plus 0.1 Å, and hollows of different stacking aren't told apart. Wavenumbers are with the slab held still, so by the reduced mass the stretch of a bond to one of its atoms is too low, by up to about half where that atom is much the lighter. The layer is held still too, so the stretch of a heavy atom's bond to one of its light atoms can be several times too low. The layer's copies are spectators, and whatever the equation names is added to them. Every structure has that same count, which stay whole on the slab but are arranged anew, and its energy is taken against the layer alone, as its own search arranged it, which needn't be the lowest way. What is added can squeeze the spectators into the rest of a small cell, which can cost more than on a wide face at this coverage. Only a metal atom that is added, bare or in a complex, may bond to spectators, and not if one of its ligands is their like. Any other bond to one counts as another species, and so as another step. Whether such a layer would form, or last at a process's temperature, isn't tested here. Each reactant and product is at its lowest found, in a cell of its own with the whole layer.", "the_layer_alone_in_rev-vdW-DF2": {"copies_by_their_bonds": {"C to 1 Ir (×5)": 3}}, "search": "The learned potential PET-MAD began 18 scans and 40 guesses with the bonds half made, tried tops in 64 further arrangements of the spectators, and refined the lowest. DFT tried 3 of its lowest paths, and a lower one may exist. Moves between sites, of the spectators too, are taken to be faster than the step.", "known_errors": ["Against 15 barriers of small molecules on Ru, Rh, Ir and NiAl, derived from measurements (three are those of functionals that match molecular beams, one of them RPBE), the mean absolute error was 0.41 eV (46% of the mean size) in rev-vdW-DF2, 0.50 (55%) in r²SCAN+rVV10, 0.35 (39%) in optB88-vdW and 0.16 (18%) in RPBE. On average rev-vdW-DF2 put the 7 from the gas 0.56 eV (77%) too low, the 5 splittings on the surface 0.29 eV (31%) too low and the 3 recombinations 0.28 eV (22%) too high. In rev-vdW-DF2, 29 differences between them of over 0.2 eV (0.87 on average) were 58% off, and 86% had the right sign. So rev-vdW-DF2 missed our pass mark (0.2 eV and 25%, with differences under 50% off and 85% right in sign). RPBE met it. Trends between faces are barely tested. No measured case had a halogen, a precursor or a large ligand, or was on Mo or a silicide.", "That check is of clean faces. Among spectators only two values were checked, water's binding among O on Ru and CO's barrier to burning among O on Rh (with 0.44 of a layer, against the measured 0.5), and the mean absolute error was 0.18 eV (20% of the mean size) in rev-vdW-DF2, 0.33 (37%) in r²SCAN+rVV10, 0.18 (21%) in optB88-vdW and 0.27 (30%) in RPBE. These are too few for a pass.", "A lower arrangement may exist. A fragment that is no step's reactant has seldom had such a start.", "Of 161 random states and tops on covered faces, a search twice as long from another seed found one lower by over 0.1 eV for 29 (18%), by 1.12 eV at most, and only a higher one for 25. It found one for 1 of the 2 that had none.", "In 14 random cases with no spin in the narrower cells, VASP's r²SCAN+rVV10 gave the saddles' heights over their two ends within 0.008 eV of this program's on average (1.0% of their mean size), and 0.04 eV at worst."], "outcome": "The top is a saddle that was converged on DFT's forces, with a negative curvature along its mode. DFT relaxations from its two sides gave the structures before and after it. Those could stop at 0.05 eV/Å, so either may be a shelf and no true minimum.", "top_above_the_reactants_eV": {"covered": {"rev-vdW-DF2": 0.56, "r²SCAN+rVV10": 0.61, "optB88-vdW": 0.58, "RPBE": 0.56, "range": "0.05 eV, 9% of their mean size (0.05 eV without RPBE)"}, "clean": {"rev-vdW-DF2": 0.62, "r²SCAN+rVV10": 0.68, "optB88-vdW": 0.63, "RPBE": 0.64}}, "top_above_the_free_molecule_eV": {"covered": {"rev-vdW-DF2": -0.08, "r²SCAN+rVV10": -0.19, "optB88-vdW": -0.05, "RPBE": 0.4, "range": "0.59 eV, 328% of their mean size (0.14 eV without RPBE)", "signs": "differ, but only by RPBE's"}, "clean": {"rev-vdW-DF2": -0.11, "r²SCAN+rVV10": -0.21, "optB88-vdW": -0.07, "RPBE": 0.36}}, "top_above_the_products_eV": {"covered": {"rev-vdW-DF2": 1.25, "r²SCAN+rVV10": 1.42, "optB88-vdW": 1.25, "RPBE": 1.21, "range": "0.21 eV, 16% of their mean size (0.17 eV without RPBE)"}, "clean": {"rev-vdW-DF2": 1.34, "r²SCAN+rVV10": 1.53, "optB88-vdW": 1.35, "RPBE": 1.3}}, "reaction_energy_eV": {"covered": {"rev-vdW-DF2": -0.69, "r²SCAN+rVV10": -0.81, "optB88-vdW": -0.68, "RPBE": -0.65, "range": "0.16 eV, 23% of their mean size (0.13 eV without RPBE)", "signs": "agree"}, "clean": {"rev-vdW-DF2": -0.73, "r²SCAN+rVV10": -0.84, "optB88-vdW": -0.72, "RPBE": -0.65}}, "rise_of_the_top_from_the_clean_face_eV": {"rev-vdW-DF2": 0.03, "r²SCAN+rVV10": 0.02, "optB88-vdW": 0.02, "RPBE": 0.04, "range": "0.02 eV, of values near zero (0.01 eV without RPBE)", "signs": "too near zero to tell"}, "rates": {"about": "By transition-state theory, at kT/h over the highest in free energy of the top and the two sides, with no tunnelling, diffusion or count of equivalent paths. Where two fragments meet, a constant is per site, and is to be multiplied by both coverages. The adsorbate's atoms vibrate harmonically on a rigid slab, with imaginary modes and those under 50 cm⁻¹ raised to that, which understates the entropy of what is loosely bound. They leave out the layer's own vibrations and the entropy of its arrangements.", "°C": [200, 300, 400], "forward": {"rev-vdW-DF2_zero_point_change_to_the_top_eV": -0.18, "rev-vdW-DF2_prefactor_over_the_top_at_300_°C_per_s": "3.3e+12", "log10_rate_constant_per_s": {"rev-vdW-DF2": [8.4, 9.1, 9.7], "r²SCAN+rVV10": [7.9, 8.7, 9.3], "optB88-vdW": [8.2, 9.0, 9.6], "RPBE": [8.4, 9.1, 9.6], "range": [0.5, 0.4, 0.4], "range_without_RPBE": [0.5, 0.4, 0.4]}}, "backward": {"rev-vdW-DF2_zero_point_change_to_the_top_eV": -0.07, "rev-vdW-DF2_prefactor_over_the_top_at_300_°C_per_s": "2.0e+13", "log10_rate_constant_per_s": {"rev-vdW-DF2": [0.6, 2.9, 4.5], "r²SCAN+rVV10": [-1.2, 1.4, 3.2], "optB88-vdW": [0.6, 2.9, 4.5], "RPBE": [1.0, 3.2, 4.8], "range": [2.2, 1.8, 1.6], "range_without_RPBE": [1.8, 1.5, 1.3]}}, "from_the_gas": {"about": "Of an ideal gas that is trapped at every collision, and then either leaves or takes this step, on 15 sites a nm². It assumes a free way to where the path begins, which may be a ready hole in the layer, so the real chance may be orders of magnitude lower.", "collisions_per_site_and_s_at_10_Pa": [19000.0, 17000.0, 16000.0], "log10_chance_per_collision_if_the_way_in_is_free": {"rev-vdW-DF2": [-0.9, -1.1, -1.2], "r²SCAN+rVV10": [-0.1, -0.3, -0.5], "optB88-vdW": [-1.1, -1.3, -1.4], "RPBE": [-5.8, -5.2, -4.8], "range": [5.7, 4.9, 4.3], "range_without_RPBE": [1.0, 1.0, 0.9]}}}, "in_rev-vdW-DF2": {"apart": {"H2O*": "O to 1 Ir", "H*": "H to 2 Ir", "OH*": "O to 2 Ir"}, "along_the_path": {"before": {"eV_against_the_top_on_the_structures_mesh": -0.51, "parting_O1–H3_Å": 0.98, "bonded": "O to 1 Ir"}, "top": {"eV_against_the_top_on_the_structures_mesh": 0.0, "parting_O1–H3_Å": 1.38, "bonded": "O to 1 Ir; H to 1 Ir"}, "after": {"eV_against_the_top_on_the_structures_mesh": -0.91, "parting_O1–H3_Å": 3.14, "bonded": "O to 1 Ir; H to 1 Ir"}}, "at_the_top": {"bonds_to_the_slab_Å": {"O1–Ir(s)": [2.11], "H3–Ir(s)": [1.78]}, "own_bonds_Å": {"O1–H2": 0.98}, "bader_charge_e": -0.19, "bader_charges_e": {"O1": -0.97, "H2": 0.54, "H3": 0.24}, "work_function_eV": {"the_layer_alone": 4.24, "with_it": 4.3}, "wavenumbers_cm-1": "1105i 57 196 403 427 761 929 1082 3561", "to_the_nearest_spectators_Å": ["H2–H(l) 2.65", "O1–H(l) 3.44", "H2–H(l) 4.56"], "structure_Å": "O1 0.00 0.00 1.77; H2 0.92 0.31 1.64; H3 0.05 -1.28 1.25; Ir(s) -0.92 0.36 -0.09; Ir(s) -0.44 -2.29 -0.13; H(l) 2.36 2.52 1.87; H(l) -0.53 3.32 2.53; H(l) 5.19 -1.04 2.53"}}, "notes": ["Some of the clean face's values are from a cell of another width."], "doubts": ["The barrier to getting through the layer from the gas has no estimate here, and may be what limits this step."], "run_times": ["a search for a fragment's layers with the learned potential PET-MAD (220 atoms): 7,544 s on 16 vCPUs (AMD EPYC).", "anneals by molecular dynamics, and relaxations with a learned potential, and not DFT (150 atoms): 92 s on one shared H100.", "relaxations with a learned potential, and not DFT (150 atoms): 2 s on one shared H100.", "rev-vdW-DF2 relaxation of a slab in our DFT code, 4 runs (150 atoms): 554 to 1,380 s each on 16 vCPUs (AMD EPYC).", "rev-vdW-DF2 single point on a slab in our DFT code, with a search for lower electronic states, 4 runs (150 to 153 atoms): 77 to 819 s each on 16 vCPUs (AMD EPYC, Intel Xeon).", "a search for a fragment's poses with the learned potential PET-MAD (123 atoms): 286 s on 16 vCPUs (AMD EPYC).", "a search for a step's saddles with the learned potential PET-MAD, 2 runs (123 to 153 atoms): 1,756 to 3,821 s each on 16 vCPUs (AMD EPYC, Intel Xeon).", "a search for a fragment's poses among spectators with the learned potential PET-MAD (153 atoms): 533 s on 16 vCPUs (AMD EPYC).", "rev-vdW-DF2 search for a saddle and its ends in our DFT code, with the learned potential PET-MAD choosing the steps (153 atoms): 5,730 s on 16 vCPUs (Intel Xeon).", "r²SCAN+rVV10 single point on a slab in our DFT code, with a search for lower electronic states, 2 runs (150 to 153 atoms): 275 to 361 s each on 16 vCPUs (AMD EPYC, Intel Xeon).", "optB88-vdW single point on a slab in our DFT code, with a search for lower electronic states, 2 runs (150 to 153 atoms): 305 to 316 s each on 16 vCPUs (Intel Xeon).", "RPBE single point on a slab in our DFT code, with a search for lower electronic states, 2 runs (150 to 153 atoms): 76 to 177 s each on 16 vCPUs (AMD EPYC, Intel Xeon).", "rev-vdW-DF2 force constants of an adsorbate by finite differences in our DFT code (153 atoms): 673 s on 16 vCPUs (AMD EPYC)."]}